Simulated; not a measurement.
{"material": "amorphous SiO₂/largely crystalline HfO₂ with an oxide layer of 50% Al and 50% Ho, at 10.9×10¹⁴ cations/cm²", "family": "thinner and thicker dipole layers between amorphous silica and largely crystalline hafnia", "design": {"dopant": "Al", "codopant": "Ho", "share": 50, "cations": 12}, "added_cations_1e14_per_cm2": {"Al": 5.44, "Ho": 5.44}, "method": "Learned potentials made this structure. NEP89 quenched the two films, and PET-MAD relaxed them, and then, with every mass set to 25 u, melted the middle of the stack at 5000 K, held it at 3200 K for 4.5 ps, cooled it to 1400 K in 9 ps and then to 100 K, and relaxed it. r²SCAN in our DFT code at 500 eV (PAW, Γ point, dipole correction) then relaxed it for up to 12 steps, towards 0.12 eV/Å. Atoms tagged 0 stayed where the potentials put them, and those tagged 2 moved as one body. The undoped stacks' and crystalline oxides' values were calculated beforehand in our DFT code, with the same PAW files. A threshold shift is the vacuum step of a blank, which is the same stack with a layer of HfO₂, less this stack's. The learned potential is poor for open 4f shells, so it melted Y in place of Ho, and only the DFT relaxation tells the two apart. There Ho is trivalent, with its 4f electrons held in the core, so their levels are left out of the gap. The blank's layer has as many cations as this one. What HSE06 adds to the blank is taken from a blank with eight. No cell was tested for whether bonds still join the silica to the hafnia.", "check_against_measurements": "At this dose the method failed its check. With La, Al and Y, mean shifts from the blank were 0.37 V off, where predicting no shift gives 0.29, though the three came out in the measured order. From the stack with no layer, which wasn't the check's zero, they were 0.20 V off. The measured values were interpolated or scaled from other doses, and the other elements and quantities are unchecked at this one. Measured with Al alone, in other stacks: +40 mV for each 10¹⁴/cm² (Suarez-Segovia et al., IEEE Electron Device Letters), and +0.12 V for 0.56 nm of its oxide (Zheng et al., IEEE Transactions on Electron Devices, 2022). No measured shift was compared for Ho.", "limits": "There is no silicon channel, gate metal or fixed charge, and the layer was put at the interface by hand. The potentials have no explicit long-range electrostatics. PET-MAD's energies favour large dipoles more than r²SCAN's do, so it probably exaggerates differences between layers. The slab's free faces can set its gap. The melt's height is fixed by an assumed volume for each oxide, which the added thickness mostly repeats.", "note": "This is one small glass. Its step scatters from glass to glass by 0.6 to 1.2 V, depending on the layer, so only the mean of many is a prediction. A state's shares are as our DFT code divides it among the atoms, and another division would give other shares.", "caution": "Some of these results are doubtful; see the notes after them.", "zero_of_the_shifts": "The blank only adds HfO₂ to HfO₂, which should shift nothing, yet its vacuum step lies 0.41 ± 0.05 V from that of the stack with no layer, for an unknown cause. So the zero of these shifts is unsure by about that much, and those from the blank were mostly more negative than the measured ones. This layer's mean shift is negative from the blank and positive from the stack with no layer, so the calculation doesn't show which way it moves a threshold.", "threshold_shift_of_all_cells_V": {"mean": -0.282, "standard_error": 0.087, "cells": 128, "mean_from_the_stack_with_no_layer": 0.128}, "r2SCAN": {"vacuum_step_hafnia_less_silica_eV": -1.954, "slab_gap_eV": 4.11, "highest_filled_state_shares": {"Si": 0.0, "O": 0.96, "Hf": 0.01, "Ho": 0.01, "Al": 0.02}, "lowest_empty_state_shares": {"Si": 0.0, "O": 0.41, "Hf": 0.59, "Ho": 0.0, "Al": 0.0}, "threshold_shift_V": -0.607, "largest_force_left_eV_per_angstrom": 0.077, "dopants": {"Al": {"effective_coordination_number": 4.34, "oxygen_bond_angstrom": 1.814, "share_of_its_oxygens_on_Si": 0.35, "share_of_its_oxygens_on_Hf": 0.62}, "Ho": {"effective_coordination_number": 5.4, "oxygen_bond_angstrom": 2.279, "share_of_its_oxygens_on_Si": 0.34, "share_of_its_oxygens_on_Hf": 0.69}}, "Si_O_Si_bridges": 41, "oxygens_on_one_Si": 14, "O_O_bonds": 0}, "structure_from_the_learned_potentials": {"cell_angstrom": [10.5, 10.5, 30.0], "elements": "Si O O O O O Si Si Si O O Si O O O O Si O Si O O Si Si O O O Si O O Si O O Si Si O Si O Si O O Si Si Si O O O O O Si O O O O O O O O O Si O O O Si O Si O Si O O O Si O Hf Hf Hf O O O O O O O O O O O O Hf Hf Hf O O Hf Hf Hf O Hf Hf O Hf Hf O O O O O Hf O O O Hf Hf O Hf O O O Hf O Hf O O O O O O O O Hf O O O O O O Hf Hf Hf O Hf O O O O O O Ho O O O O Ho Al Ho O Al O O O O Ho O Al O Al Al O O O Ho Al O O Ho", "tags": "111000101110100101011000000101000111100011001001010100101011011010010101222211222112211111121122212121211122111121112212211112222212212122211122111111111111111111111111111111", "positions_angstrom": [[0.565, 2.473, 12.941], [9.061, 5.048, 9.797], [4.119, 10.399, 14.137], [1.648, 9.165, 5.628], [3.771, 7.743, 5.25], [7.476, 1.032, 5.891], [0.882, 8.137, 14.916], [8.667, 5.42, 8.304], [9.538, 5.804, 11.123], [1.865, 2.115, 13.821], [7.411, 2.929, 12.788], [5.131, 8.196, 6.037], [9.864, 1.41, 12.681], [7.151, 5.95, 8.184], [3.136, 3.356, 7.194], [7.71, 8.552, 13.175], [9.757, 3.975, 6.282], [10.357, 3.616, 13.886], [4.71, 3.02, 7.166], [4.833, 2.642, 12.615], [1.949, 4.3, 9.396], [0.182, 9.459, 6.244], [2.316, 7.725, 5.946], [6.136, 0.165, 7.913], [9.752, 8.157, 5.907], [8.655, 4.036, 7.47], [6.038, 0.501, 6.354], [4.328, 0.14, 9.734], [9.465, 2.635, 5.477], [1.701, 4.373, 11.0], [4.958, 1.707, 6.228], [1.26, 6.576, 5.527], [10.224, 6.617, 6.092], [4.302, 9.265, 10.63], [1.769, 6.798, 15.312], [6.202, 1.96, 12.196], [10.49, 9.481, 12.33], [5.891, 5.716, 7.196], [1.317, 1.88, 8.495], [0.708, 3.971, 6.999], [5.506, 1.161, 9.203], [7.365, 4.588, 13.063], [0.189, 0.71, 8.654], [9.818, 6.382, 7.663], [9.29, 7.367, 11.119], [0.458, 9.828, 7.82], [9.933, 0.17, 5.528], [6.314, 1.54, 10.606], [9.016, 1.282, 6.245], [2.028, 0.397, 17.812], [6.062, 6.858, 6.021], [3.262, 9.429, 11.85], [9.345, 1.273, 7.865], [4.539, 5.926, 8.087], [3.792, 7.906, 9.875], [2.402, 7.455, 7.557], [0.62, 5.535, 11.371], [9.585, 5.311, 5.354], [3.426, 9.132, 13.432], [2.977, 4.676, 11.916], [4.741, 8.423, 7.608], [4.188, 7.755, 13.732], [9.777, 0.183, 11.606], [5.104, 2.772, 8.71], [7.002, 9.65, 12.195], [5.697, 9.625, 5.531], [1.774, 3.389, 8.064], [1.007, 2.979, 11.466], [5.662, 4.224, 6.596], [6.824, 1.722, 15.68], [3.788, 7.325, 8.364], [5.811, 9.084, 11.272], [4.366, 4.439, 24.31], [7.866, 9.692, 24.328], [6.116, 1.775, 23.213], [7.866, 0.66, 22.936], [3.667, 4.777, 19.788], [6.32, 9.363, 15.779], [6.118, 8.397, 24.697], [4.367, 3.186, 22.725], [7.87, 8.441, 22.743], [3.788, 8.527, 16.494], [0.881, 0.325, 20.097], [6.114, 5.587, 24.743], [6.113, 0.341, 24.749], [6.352, 9.597, 20.769], [4.08, 2.045, 18.968], [4.61, 8.516, 20.635], [4.496, 3.196, 20.631], [4.291, 6.714, 15.442], [6.103, 7.095, 21.092], [4.366, 0.659, 22.928], [0.432, 2.419, 20.388], [1.203, 8.841, 20.734], [4.365, 9.694, 24.325], [0.866, 0.66, 22.929], [0.866, 4.441, 24.315], [7.83, 3.391, 20.577], [4.368, 8.439, 22.742], [7.242, 0.489, 19.702], [7.864, 4.439, 24.314], [9.777, 7.589, 21.111], [2.616, 0.343, 24.746], [1.932, 3.264, 16.397], [5.974, 0.087, 18.212], [2.689, 7.507, 21.03], [2.618, 7.029, 23.222], [9.612, 3.147, 24.688], [7.278, 2.386, 18.816], [8.633, 9.603, 19.286], [2.962, 4.226, 18.0], [9.685, 5.488, 18.185], [9.619, 8.4, 24.699], [7.948, 7.974, 20.458], [9.154, 1.764, 21.107], [7.953, 6.41, 19.155], [7.866, 5.915, 22.93], [9.615, 1.778, 23.217], [5.136, 8.032, 18.721], [9.617, 7.03, 23.223], [2.618, 5.588, 24.743], [9.22, 6.713, 16.759], [0.653, 8.498, 18.894], [6.158, 4.412, 20.352], [9.964, 1.666, 18.612], [2.617, 3.148, 24.681], [0.861, 3.187, 22.731], [9.617, 0.343, 24.75], [2.616, 1.776, 23.212], [7.865, 3.188, 22.728], [5.944, 5.169, 12.625], [9.616, 5.588, 24.743], [0.868, 5.912, 22.929], [9.605, 4.13, 19.972], [0.866, 8.438, 22.741], [5.684, 2.078, 17.403], [0.866, 9.694, 24.324], [6.117, 7.03, 23.222], [6.115, 3.145, 24.682], [0.089, 10.347, 18.016], [3.19, 9.86, 20.168], [3.851, 4.917, 14.468], [4.367, 5.912, 22.924], [2.616, 8.4, 24.695], [6.042, 6.625, 16.348], [2.58, 2.056, 21.024], [5.735, 5.865, 18.621], [7.71, 4.824, 14.641], [3.551, 5.985, 17.23], [1.483, 3.002, 18.807], [0.61, 8.968, 16.296], [2.04, 7.564, 17.538], [0.406, 2.619, 17.338], [8.686, 2.837, 15.198], [4.421, 1.111, 16.209], [5.665, 0.363, 15.014], [0.021, 1.247, 16.213], [8.628, 5.22, 12.312], [1.912, 9.163, 14.129], [6.206, 1.896, 21.092], [7.839, 7.183, 15.292], [10.446, 0.521, 10.201], [2.704, 0.905, 19.445], [8.216, 10.283, 11.326], [9.406, 8.198, 12.609], [5.318, 9.119, 17.248], [10.036, 7.614, 14.158], [9.648, 3.866, 16.952], [1.163, 5.607, 18.162], [2.344, 0.752, 15.516], [4.411, 4.348, 12.851], [6.441, 0.495, 13.07], [5.047, 3.951, 17.509], [1.709, 4.544, 14.694]]}, "structure_after_r2SCAN": {"cell_angstrom": [10.5, 10.5, 30.0], "elements": "Si O O O O O Si Si Si O O Si O O O O Si O Si O O Si Si O O O Si O O Si O O Si Si O Si O Si O O Si Si Si O O O O O Si O O O O O O O O O Si O O O Si O Si O Si O O O Si O Hf Hf Hf O O O O O O O O O O O O Hf Hf Hf O O Hf Hf Hf O Hf Hf O Hf Hf O O O O O Hf O O O Hf Hf O Hf O O O Hf O Hf O O O O O O O O Hf O O O O O O Hf Hf Hf O Hf O O O O O O Ho O O O O Ho Al Ho O Al O O O O Ho O Al O Al Al O O O Ho Al O O Ho", "tags": "111000101110100101011000000101000111100011001001010100101011011010010101222211222112211111121122212121211122111121112212211112222212212122211122111111111111111111111111111111", "positions_angstrom": [[0.475, 2.373, 12.864], [9.061, 4.977, 9.777], [4.01, 10.23, 14.06], [1.648, 9.165, 5.628], [3.771, 7.743, 5.25], [7.476, 1.032, 5.891], [0.782, 7.954, 14.814], [8.667, 5.42, 8.304], [9.476, 5.721, 11.126], [1.781, 1.984, 13.719], [7.362, 2.801, 12.787], [5.131, 8.196, 6.037], [9.756, 1.32, 12.638], [7.151, 5.95, 8.184], [3.136, 3.356, 7.194], [7.632, 8.451, 13.137], [9.757, 3.975, 6.282], [10.277, 3.504, 13.823], [4.71, 3.02, 7.166], [4.772, 2.512, 12.603], [1.921, 4.297, 9.399], [0.182, 9.459, 6.244], [2.316, 7.725, 5.946], [6.136, 0.165, 7.913], [9.752, 8.157, 5.907], [8.655, 4.036, 7.47], [6.038, 0.501, 6.354], [4.296, 0.127, 9.714], [9.465, 2.635, 5.477], [1.623, 4.304, 10.996], [4.958, 1.707, 6.228], [1.26, 6.576, 5.527], [10.224, 6.617, 6.092], [4.242, 9.247, 10.603], [1.652, 6.61, 15.221], [6.148, 1.85, 12.184], [10.409, 9.394, 12.294], [5.891, 5.716, 7.196], [1.317, 1.88, 8.495], [0.708, 3.971, 6.999], [5.487, 1.145, 9.189], [7.3, 4.456, 13.054], [0.189, 0.71, 8.654], [9.818, 6.382, 7.663], [9.207, 7.278, 11.079], [0.458, 9.828, 7.82], [9.933, 0.17, 5.528], [6.299, 1.492, 10.59], [9.016, 1.282, 6.245], [1.805, 0.214, 17.656], [6.062, 6.858, 6.021], [3.16, 9.372, 11.787], [9.345, 1.273, 7.865], [4.539, 5.926, 8.087], [3.766, 7.875, 9.867], [2.402, 7.455, 7.557], [0.554, 5.461, 11.414], [9.585, 5.311, 5.354], [3.316, 8.973, 13.347], [2.892, 4.543, 11.932], [4.741, 8.423, 7.608], [4.047, 7.576, 13.631], [9.702, 0.094, 11.562], [5.104, 2.772, 8.71], [6.939, 9.553, 12.162], [5.697, 9.625, 5.531], [1.774, 3.389, 8.064], [0.894, 2.906, 11.393], [5.662, 4.224, 6.596], [6.7, 1.529, 15.599], [3.788, 7.325, 8.364], [5.736, 9.019, 11.246], [4.132, 4.084, 24.149], [7.632, 9.336, 24.167], [5.881, 1.419, 23.052], [7.632, 0.304, 22.774], [3.45, 4.489, 19.7], [6.162, 9.16, 15.683], [5.883, 8.042, 24.536], [4.133, 2.831, 22.564], [7.635, 8.086, 22.581], [3.636, 8.312, 16.417], [0.679, 0.024, 19.945], [5.879, 5.231, 24.581], [5.878, -0.015, 24.588], [6.154, 9.292, 20.649], [3.881, 1.764, 18.834], [4.406, 8.224, 20.483], [4.292, 2.89, 20.488], [4.181, 6.542, 15.359], [5.867, 6.766, 20.922], [4.132, 0.303, 22.767], [0.217, 2.121, 20.238], [0.991, 8.544, 20.582], [4.131, 9.338, 24.164], [0.631, 0.305, 22.767], [0.631, 4.085, 24.154], [7.629, 3.116, 20.44], [4.134, 8.083, 22.58], [7.069, 0.2, 19.61], [7.63, 4.083, 24.152], [9.543, 7.248, 20.939], [2.382, -0.012, 24.585], [1.792, 3.001, 16.296], [5.799, -0.161, 18.109], [2.472, 7.208, 20.861], [2.383, 6.674, 23.061], [9.378, 2.792, 24.527], [7.115, 2.099, 18.713], [8.427, 9.286, 19.148], [2.763, 4.008, 17.905], [9.527, 5.231, 18.077], [9.385, 8.044, 24.537], [7.72, 7.662, 20.296], [8.92, 1.435, 20.926], [7.738, 6.08, 19.007], [7.632, 5.559, 22.769], [9.381, 1.422, 23.056], [5.002, 7.762, 18.592], [9.383, 6.675, 23.062], [2.383, 5.232, 24.582], [9.104, 6.507, 16.684], [0.458, 8.214, 18.746], [5.947, 4.104, 20.222], [9.782, 1.384, 18.45], [2.383, 2.792, 24.519], [0.627, 2.832, 22.57], [9.383, -0.013, 24.588], [2.382, 1.421, 23.05], [7.631, 2.832, 22.567], [5.867, 5.033, 12.651], [9.381, 5.232, 24.582], [0.633, 5.556, 22.768], [9.412, 3.849, 19.863], [0.632, 8.082, 22.58], [5.538, 1.857, 17.31], [0.632, 9.339, 24.163], [5.882, 6.674, 23.06], [5.88, 2.79, 24.521], [-0.099, 10.066, 17.867], [2.986, 9.545, 19.957], [3.743, 4.725, 14.447], [4.133, 5.557, 22.763], [2.382, 8.044, 24.534], [5.93, 6.418, 16.251], [2.369, 1.722, 20.876], [5.547, 5.591, 18.518], [7.669, 4.657, 14.625], [3.416, 5.756, 17.125], [1.272, 2.773, 18.698], [0.485, 8.758, 16.195], [1.896, 7.323, 17.42], [0.243, 2.356, 17.213], [8.613, 2.562, 15.079], [4.266, 0.92, 16.118], [5.536, 0.179, 14.944], [-0.187, 1.071, 16.006], [8.525, 5.133, 12.281], [1.806, 8.992, 14.049], [5.98, 1.58, 20.946], [7.74, 6.93, 15.204], [10.411, 0.471, 10.189], [2.508, 0.622, 19.296], [8.148, 10.174, 11.276], [9.317, 8.116, 12.561], [5.178, 8.886, 17.15], [9.932, 7.449, 14.069], [9.497, 3.63, 16.845], [1.015, 5.37, 18.013], [2.221, 0.613, 15.397], [4.332, 4.205, 12.845], [6.371, 0.383, 13.036], [4.876, 3.714, 17.446], [1.614, 4.363, 14.658]]}, "notes_on_the_results": {"known_limit": "Where our DFT code holds a lanthanide's 4f shell in the core, it uses pslibrary's PAW files with an added f projector. That projector was set by agreement with VASP, so a repeat in VASP isn't wholly independent. "}, "run_times": ["melt and quench of 2 cells with the learned potential PET-MAD, 64 runs (174 atoms): 2,247 to 5,195 s each on 4 vCPUs (AMD EPYC, Intel Xeon).", "r²SCAN relaxation in our DFT code, 128 runs (174 atoms): 154 to 872 s each on 16 vCPUs (AMD EPYC, Intel Xeon).", "HSE06 single point in our DFT code, 4 runs (174 atoms): 819 to 1,365 s each on 16 vCPUs (AMD EPYC, Intel Xeon)."]}